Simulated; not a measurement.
{"formula": "LiNp2F8", "space_group": "C2/m", "property": "relaxed structure and formation energy", "method": {"name": "r²SCAN+U (U = 1 eV on Np)", "program": "dft", "known_error": "On 18 oxides and halides of Np and Pu in our tests, each left out of the fit of its elements' energies, it missed measured formation enthalpies by 0.04 eV per atom on average, but, partly against estimated enthalpies, it put some halides 0.05 to 0.27 too low."}, "notes": ["A learned potential took the relaxation's first steps, and DFT finished it. No distortion of lower symmetry was looked for, except any that an order of spins or orbitals brings, so the crystal may be unstable against one.", "The values with spin–orbit coupling rest on a further run, with no atom moved and the spins started along c. All the others leave it out.", "The hull is built from a list of measured and predicted phases of these elements, in the same method. Most of those were relaxed by a learned potential and then loosely by DFT, which in a few left the potential's cell as it was.", "The energies of the metals with a U, and of O₂, F₂ and Cl₂, each have a shift that is fitted to measured formation enthalpies.", "In our tests on halides, partly against estimated enthalpies, the method favoured trivalent Np too much, by up to 0.25 eV per atom, which bears on the energy above the hull.", "A label such as F1 counts that element's sites, in the structure's order.", "The formation energy is relative to bcc Li, Np's fitted energy and F₂'s fitted energy.", "Our list of phases has no other structure of this formula, so none was compared.", "The moments on neptunium are the spins alone, without the orbital moment, which opposes the spin and is usually as large or larger. The real moments on neptunium, and their order, may be quite different, or they may vanish.", "Neptunium has no stable isotope, so this crystal is radioactive.", "Its gap is called direct or indirect in the zone of the magnetic cell, which is 4 times as large as the crystal's primitive cell and folds its bands.", "The formation energy isn't corrected for spin–orbit coupling.", "In our tests on NpO₂ and PuO₂, the gap in r²SCAN+U was 0.9 to 1.4 eV too narrow (against the measured gaps in McCleskey et al., J. Appl. Phys. 113, 013515, 2013).", "r²SCAN+U can choose the wrong magnetic order, or give one to a crystal that really has none."], "caution": "Some of these results are doubtful; see the notes after them.", "structure": {"cell": {"a": 7.181, "b": 10.71, "c": 4.429, "beta": 103.84}, "sites": [["Li", "2a", 0, 0, 0], ["Np", "4g", 0, 0.3226, 0], ["F", "4h", 0, 0.2628, 0.5], ["F", "4i", 0.392, 0, 0.7196], ["F", "8j", 0.187, 0.1376, 0.06]], "relaxed_in": "r²SCAN+U (U = 1 eV on Np)", "before_relaxation": {"source": "a calculated one from the Alexandria database", "space_group": "C2/m", "cell": {"a": 7.218, "b": 10.838, "c": 4.473, "beta": 102.15}, "sites": [["Li", "2a", 0, 0, 0], ["Np", "4g", 0, 0.3244, 0], ["F", "4h", 0, 0.2709, 0.5], ["F", "4i", 0.3952, 0, 0.728], ["F", "8j", 0.1854, 0.1394, 0.053]]}}, "values": {"formation_energy_eV_per_atom": -3.852, "energy_above_hull_meV_per_atom": 73, "band_gap_eV": 0.06, "gap_is_direct": true, "least_direct_gap_eV": 0.06, "density_g_per_cm3": 6.36, "volume_Å3_per_atom": 15.03, "magnetic_order": "antiferromagnetic", "kind_of_order_is_decided_in_this_method": false, "net_moment_μB_per_formula_unit": 0.0, "band_gap_with_spin_orbit_eV": 0.07, "dimensions_of_bonding": 3, "is_polar": false, "nearest_neighbours_Å": {"Li–F": 1.97, "Np–F": 2.3}, "neighbours": {"Li": "4 F at 1.97 Å [LiF₄ square, angles 83 to 97°]", "Np": "8 F at 2.30 to 2.37 Å", "F1": "2 Np at 2.31 Å (148° apart)", "F2": "2 Np at 2.30 Å (111° apart)", "F3": "1 Li at 1.97 Å and 2 Np at 2.36 and 2.37 Å"}, "shortest_distances_of_other_pairs_Å": {"Li–Np": 3.46, "Np–Np": 3.8}, "lowest_mixture_of_other_formulas": [{"formula": "LiNpF5", "space_group": "I4_1/a", "share_of_atoms": 0.636, "formation_energy_eV_per_atom": -3.762, "structure_is_from": "OQMD"}, {"formula": "NpF3", "space_group": "P6_3cm", "share_of_atoms": 0.364, "formation_energy_eV_per_atom": -4.209, "structure_is_by_analogy": true}], "energy_above_that_mixture_meV_per_atom": 73}, "notes_on_the_results": {"notes": ["Through its 4 F, Li shares edges with 2 Np, and corners with 4 Np. Through its 8 F, Np shares edges with 1 Li and 3 Np, and corners with 2 Li and 2 Np.", "The magnetic order is undecided, since the lowest states are too close to rank with confidence.", "An order of the f orbitals shifts atoms by up to 0.02 Å, which is averaged out in the structure that is given.", "Occupations of the f shells' natural orbitals, out of 1 for each spin, with U = 1 eV on Np: Np, majority 1.00 × 2, 0.99, 0.54, 0.05, 0.04, 0.03 and minority 0.05, 0.03 × 3, 0.02 × 3. These 5f orbitals are found without spin–orbit coupling, which would mix them, so the real states are combinations of them.", "The electrons with a U may settle in several states, and this is the lowest that a search found in this cell. The orbitals with a U have less symmetry than the starting structure, and the atoms were free to follow.", "Spin–orbit coupling changes the gap by at most a third, and on average narrows the direct gaps by under a third of the least one, so the bands are taken not to be inverted by it. Its band edges weren't searched for again with spin–orbit coupling, so its gap with that may be too wide."]}, "run_times": {"relaxation_and_ground_state": ["The learned potential PET-OMat, first guess at the structure, which DFT may not use (11 atoms): 11 s on 4 vCPUs (AMD EPYC).", "r²SCAN+U single point, 4 runs (11 atoms, spin-polarised): from 71 s (60 k-points) to 2.2 min (75 k-points) on 4 vCPUs (Intel Xeon), summing to 6.6 min.", "r²SCAN+U single point, 21 runs (spin-polarised): from 21 s (11 atoms, 128 k-points, light settings) to 7.3 min (44 atoms, 32 k-points, light settings) on 16 vCPUs, summing to 32 min.", "r²SCAN+U search for the lowest filling of the orbitals, 3 runs (spin-polarised, light settings): from 76 s (11 atoms, 16 k-points) to 18 min (44 atoms, 4 k-points) on 4 vCPUs (Intel Xeon), summing to 22 min.", "r²SCAN+U relaxation, 6 runs (spin-polarised): from 2.2 min (11 atoms, 240 k-points, 4 steps) to 37 min (44 atoms, 75 k-points, 16 steps) on 16 vCPUs, summing to 61 min.", "r²SCAN+U relaxation (44 atoms, 168 k-points, spin-polarised, 2 steps): 2.0 h on 32 vCPUs (Intel Xeon).", "r²SCAN+U relaxation, with its SCF unconverged (44 atoms, 168 k-points, spin-polarised): 12 min on 32 vCPUs (Intel Xeon).", "r²SCAN+U single point with band energies, 3 runs (44 atoms, spin-polarised): from 3.4 min (50 k-points, bands at 13 k-points) to 20 min (168 k-points, bands at 213 k-points) on 16 vCPUs (AMD EPYC), summing to 42 min.", "r²SCAN+U+SOC single point with band energies (44 atoms, 50 k-points, bands at 13 k-points): 51 min on 32 vCPUs (Intel Xeon).", "Together these used 134 vCPU-hours."]}}